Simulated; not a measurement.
{"formula": "NiMnIO6", "space_group": "C2/c", "property": "orbital make-up of the electronic states", "method": {"name": "r²SCAN+U (U = 2.4 eV on Ni and 1.7 eV on Mn), with Löwdin's projections of the states", "program": "our DFT code", "known_error": "In our tests on eleven compounds of Cr to Ni, VASP's U, which acts on other orbitals than our DFT code's, gave the d states 1 to 9 points more of the valence edge, in one made the lowest empty state another band's, and moved the d states' centre up by up to 0.4 eV and the anion's p down by up to 0.6 in the five where those were compared, while another choice of orbitals often changes a share by 10 to 60% of itself."}, "notes": ["Our DFT code projects the states on free atoms' orbitals, made orthogonal by Löwdin's method, and our own script averages over energy, so counts and shares are approximate.", "A shell's centre is the mean energy of the middle 80% of its filled states, over all its element's atoms, and its marks are the means around their 10% and 90% points. Its count includes its share of the bonds, so a formally empty shell has one too.", "What a shell has below the lowest energy that is counted, as in the 2s bands of N, O and F, is left out, so its count can be short.", "Energies are from the valence-band top, and states are counted down to −12 eV. A shell may have gaps between its marks, so its centre is a mean and needn't be a level. Weight in a distant band can pull a mark far out, and the centre too.", "The U lowers the filled states of the shell that it acts on and raises the empty ones, so these figures depend on its size.", "The shares of the highest filled and the lowest empty state are means over any states that are degenerate with them. Those within 0.3 eV can differ, since a flatter band nearby can outweigh that state.", "The rest of the states lies in shells that aren't named, such as most elements' outer s, or in no orbital, as between the atoms. Most metals' empty p shells aren't projected on, so their neighbours' counts and shares take in part of that weight.", "These states are calculated without spin–orbit coupling, which would split I 5p.", "The remaining notes are on the crystal's structure and ground state.", "In our tests on oxides, the gap in r²SCAN with a U missed measured ones by 0.5 eV on average, and was about as often too wide as too narrow.", "r²SCAN+U can choose the wrong magnetic order, or give one to a crystal that really has none.", "With a U, an order of the d orbitals can distort a crystal far more than it really does."], "caution": "The crystal's structure or ground state is in some doubt; see the notes after the results.", "structure": {"cell": {"a": 5.006, "b": 8.742, "c": 8.825, "beta": 92.15}, "sites": [["Ni", "4e", 0, 0.3451, 0.25], ["Mn", "4a", 0, 0, 0], ["I", "4e", 0, 0.6785, 0.25], ["O", "8f", 0.1605, 0.4808, 0.8705], ["O", "8f", 0.1624, 0.1645, 0.872], ["O", "8f", 0.1985, 0.1807, 0.3655]], "relaxed_in": "r²SCAN+U (U = 2.4 eV on Ni and 1.7 eV on Mn)", "starting_structure": "a calculated one from the Alexandria database"}, "values": {"filled_shells": {"Ni 3d": {"electrons_per_atom": 8.2, "centre_eV": -3.05, "lower_mark_eV": -5.7, "upper_mark_eV": -1.2}, "Mn 3d": {"electrons_per_atom": 4.9, "centre_eV": -3.9, "lower_mark_eV": -6.0, "upper_mark_eV": -1.4}, "I 5p": {"electrons_per_atom": 1.4, "centre_eV": -7.41, "lower_mark_eV": -8.1, "upper_mark_eV": -4.6}, "O 2p": {"electrons_per_atom": 5.0, "centre_eV": -3.65, "lower_mark_eV": -7.1, "upper_mark_eV": -1.1}}, "shares_within_0.3_eV_of_the_valence_band_top_percent": {"O 2p": 64, "Ni 3d": 17, "Mn 3d": 16, "the rest": 3}, "shares_within_0.3_eV_of_the_conduction_band_bottom_percent": {"O 2p": 45, "Mn 3d": 42, "Ni 3d": 5, "I 5p": 1, "the rest": 7}, "shares_of_the_highest_filled_state_percent": {"O 2p": 65, "Mn 3d": 18, "Ni 3d": 14, "the rest": 3}, "shares_of_the_lowest_empty_state_percent": {"Mn 3d": 49, "O 2p": 38, "I 5p": 2, "Ni 3d": 2, "the rest": 8}, "other_spins_edge_below_the_valence_band_top_eV": 0.75, "other_spins_edge_above_the_conduction_band_bottom_eV": 1.77, "top_and_bottom_have_opposite_spins": false}, "ground_state": {"method": "r²SCAN+U", "program": "our DFT code", "energy_above_hull_meV_per_atom": 79, "magnetic_order": "ferromagnetic", "kind_of_order_is_decided_in_this_method": false}, "notes_on_the_results": {"notes": ["The remaining notes are on the crystal's structure and ground state.", "The crystal's relaxation began in space group P-31c with 18 atoms in the primitive cell, and didn't keep that symmetry.", "The magnetic order is undecided, since the lowest states are too close to rank with confidence.", "The gap depends on the order: in r²SCAN+U and on the same k-points, another state, with opposed spins and no net moment, has a gap of 0.57 eV.", "The electrons with a U may settle in several states, and this is the lowest that a search found in this cell."]}, "run_times": {"this_property": ["Our DFT code, r²SCAN+U single point with density of states (36 atoms, 112 k-points, 539-point k-mesh for the density of states, spin-polarised): 10 min on 16 vCPUs (Intel Xeon)."]}}